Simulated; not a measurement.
{"formula": "KYSe2", "space_group": "R-3m", "property": "electric field gradients and quadrupole couplings", "method": {"name": "r²SCAN+rVV10", "program": "dft", "known_error": "In our tests on 74 crystals, 83 quadrupole couplings of various elements lay typically 10% from the measured ones, and within 25% four times in five, though small ones can be far off."}, "notes": ["The gradients are for atoms at rest. Vzz is the tensor's principal value of largest size. A coupling is the size of eQVzz/h, for the isotope's tabulated quadrupole moment Q (Stone, IAEA, INDC(NDS)-0833, 2021).", "The remaining notes are on the crystal's structure and ground state.", "The gap in r²SCAN+rVV10 is typically 20 to 30% too narrow, by our tests."], "values": {"sites": {"K": {"Vzz_1e21_V_per_m2": -1.43, "asymmetry": 0.0, "Vzz_axis": "along c", "isotope": "39K", "quadrupole_coupling_size_MHz": 2.08, "highest_NQR_line_MHz": 1.04}, "Y": {"Vzz_1e21_V_per_m2": 1.11, "asymmetry": 0.0}, "Se": {"Vzz_1e21_V_per_m2": -0.166, "asymmetry": 0.0}}}, "structure": {"cell": {"a": 4.178, "c": 22.655}, "sites": [["K", "3a", 0, 0, 0], ["Y", "3b", 0, 0, 0.5], ["Se", "6c", 0, 0, 0.236]], "relaxed_in": "r²SCAN+rVV10", "starting_structure": "a calculated one, made by putting other elements into a structure from the Materials Project or the Crystallography Open Database and relaxing it with the learned potential PET-OMat"}, "ground_state": {"method": "r²SCAN+rVV10", "program": "dft", "energy_above_hull_meV_per_atom": 0, "magnetic_order": "none"}, "run_times": {"this_property": ["r²SCAN+rVV10 single point with electric field gradients (4 atoms, 392 k-points): 11 s on 4 vCPUs (Intel Xeon)."]}}